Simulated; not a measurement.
{"formula": "Mg3Pt12In", "space_group": "P4/mmm", "property": "electric field gradients and quadrupole couplings", "method": {"name": "r²SCAN", "program": "dft", "known_error": "These runs use's own PAW data, which differ from the ground state's."}, "notes": ["The gradients are for atoms at rest. Vzz is the tensor's principal value of largest size. A coupling is the size of eQVzz/h, for the isotope's tabulated quadrupole moment Q (Stone, IAEA, INDC(NDS)-0833, 2021). A site's number counts its element's sites in the structure's order.", "Spin–orbit coupling is left out, which can move the gradients at and beside Pt and In. In our tests it moved some heavy elements' by next to nothing, and Bi's in Bi₂Se₃ by over half."], "caution": "Some of these results are doubtful; see the notes after them.", "structure": {"cell": {"a": 3.948, "c": 15.825}, "sites": [["Mg", "1a", 0, 0, 0], ["Mg", "2g", 0, 0, 0.2472], ["Pt", "1c", 0.5, 0.5, 0], ["Pt", "1d", 0.5, 0.5, 0.5], ["Pt", "2h", 0.5, 0.5, 0.2468], ["Pt", "4i", 0, 0.5, 0.1235], ["Pt", "4i", 0, 0.5, 0.3699], ["In", "1b", 0, 0, 0.5]], "relaxed_in": "r²SCAN", "starting_structure": "a calculated one from the Alexandria database"}, "values": {"sites": {"Mg1": {"Vzz_1e21_V_per_m2": 0.0}, "Mg2": {"Vzz_1e21_V_per_m2": -0.04}, "Pt1": {"Vzz_1e21_V_per_m2": -7.15, "asymmetry": 0.0, "Vzz_axis": "along c"}, "Pt2": {"Vzz_1e21_V_per_m2": -8.04, "asymmetry": 0.0, "Vzz_axis": "along c"}, "Pt3": {"Vzz_1e21_V_per_m2": -6.71, "asymmetry": 0.0, "Vzz_axis": "along c"}, "Pt4": {"Vzz_1e21_V_per_m2": -7.32, "asymmetry": 0.19, "Vzz_axis": "at right angles to c"}, "Pt5": {"Vzz_1e21_V_per_m2": -7.01, "asymmetry": 0.18, "Vzz_axis": "at right angles to c"}, "In": {"Vzz_1e21_V_per_m2": 1.31, "asymmetry": 0.0, "isotope": "115In", "quadrupole_coupling_size_MHz": 24.5, "highest_NQR_line_MHz": 4.08}}}, "ground_state": {"method": "r²SCAN", "program": "dft", "energy_above_hull_meV_per_atom": 2, "magnetic_order": "none"}, "notes_on_the_results": {"notes": ["At Pt3, a coarser mesh of k-points changes the gradient by 6%.", "By Löwdin's projections in the DFT code, Pt1's d orbitals hold 9.08 electrons, and dxy + dx²−y² − (dxz + dyz)/2 − dz² is +0.14, with z along the axis of Vzz; Pt2's d orbitals hold 9.04 electrons, and dxy + dx²−y² − (dxz + dyz)/2 − dz² is +0.04, with z along the axis of Vzz; Pt4's d orbitals hold 9.09 electrons, and dxy + dx²−y² − (dxz + dyz)/2 − dz² is +0.15, with z along the axis of Vzz. These counts move charge from anions to cations, so they compare only between sites with like neighbours, and to about 0.03 electron. A positive imbalance makes Vzz more positive, but uneven p orbitals, which aren't counted, often outweigh it.", "At Mg1, Vzz is under 0.005 in size, and is counted as zero.", "The gradient at Pt1, Pt2, Pt3, Pt4 and Pt5 is what is left of large parts that cancel.", "At Mg2 and In, a coarser mesh of k-points may change the gradient by up to a quarter, or by 0.04 × 10²¹ V/m² where it is small.", "We haven't compared a gradient at Pt1, Pt2, Pt3, Pt4 and Pt5 with measurement, so the known error doesn't cover it.", "At Mg2 the asymmetry comes out as 0.00, and 25Mg's coupling and highest NQR line as 0.191 and 0.057 MHz. Only Vzz is given as a value, and it shows only that the gradient is near zero, since in a metal so small a one may be mostly the k-mesh's noise."]}, "run_times": {"this_property": ["r²SCAN single point with electric field gradients (16 atoms, 768 k-points): 74 s on 4 vCPUs (Intel Xeon).", "r²SCAN single point with electric field gradients on a coarser k-mesh as a check (16 atoms, 392 k-points): 2.1 min on 4 vCPUs (Intel Xeon).", "r²SCAN single point (16 atoms, 864 k-points): 34 s on 16 vCPUs (Intel Xeon).", "Together these used 22 vCPU-minutes."]}}